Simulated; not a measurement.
{"formula": "Ca2MnPt3Ge4", "space_group": "P-4m2", "property": "magnetic ground state among collinear orders", "method": {"name": "r²SCAN", "program": "dft", "known_error": "On metals of V to Ni other than oxides and halides in our tests, it told rightly whether a magnet has a net moment or is an antiferromagnet in 82 of 96, made strong magnets' net moments 14% too large on average, and gave moments to 13 of 22 that have no magnetic order. Its competing phases and elements may have used any of our builds. Put on one zero, their energies agreed within 0.13 meV per atom in nine of ten, but about one magnetic run in fifty ended in another state."}, "notes": ["The moments are spins alone, and a site's is that within a sphere whose radius is about 0.4 of its atom's shortest bond.", "A label such as Pt1 counts that element's sites, in the structure's order.", "The values with spin–orbit coupling rest on a further run, with no atom moved and the spins started along c. All the others leave it out.", "The polarisation is averaged over about 0.1 eV.", "Moments that are too large can reverse the polarisation's sign, as they do in iron.", "In our tests r²SCAN made most magnetic metals' net moments too large, a few by over half. A weak moment can be several times too large, and even a large one may not be real."], "caution": "Some of these results are doubtful; see the notes after them.", "structure": {"cell": {"a": 4.236, "c": 10.479}, "sites": [["Ca", "2g", 0, 0.5, 0.2508], ["Mn", "1a", 0, 0, 0], ["Pt", "1b", 0.5, 0.5, 0], ["Pt", "2g", 0, 0.5, 0.6273], ["Ge", "1c", 0.5, 0.5, 0.5], ["Ge", "1d", 0, 0, 0.5], ["Ge", "2g", 0, 0.5, 0.8646]], "relaxed_in": "r²SCAN", "starting_structure": "a calculated one from the Alexandria database"}, "values": {"magnetic_order": "ferromagnetic", "kind_of_order_is_decided_in_this_method": false, "net_moment_μB_per_formula_unit": 3.4, "magnetisation_T": 0.21, "site_moments_μB": {"Mn": 3.72, "Pt1": -0.03, "Ge3": -0.1}, "spin_polarisation_at_fermi_level_percent": 3, "with_spin_orbit": {"sizes_of_spin_moments_μB": {"Mn": 3.71}, "net_spin_moment_μB_per_formula_unit": 3.44}, "without_it_on_the_same_k_points": {"sizes_of_spin_moments_μB": {"Mn": 3.71}, "net_spin_moment_μB_per_formula_unit": 3.38}, "list_of_orders": [{"order": "parallel spins", "energy_meV_per_magnetic_atom": 0}, {"order": "spins opposed in none of the Mn–Mn pairs at 4.24 Å and all at 10.48 Å", "energy_meV_per_magnetic_atom": 0.2}, {"order": "spins opposed in half of the Mn–Mn pairs at 4.24 Å and all at 10.48 Å", "energy_meV_per_magnetic_atom": 13.2}, {"order": "spins opposed in half of the Mn–Mn pairs at 4.24 Å and half at 10.48 Å", "energy_meV_per_magnetic_atom": 18.5}, {"order": "spins opposed in all of the Mn–Mn pairs at 4.24 Å and none at 10.48 Å", "energy_meV_per_magnetic_atom": 99}]}, "ground_state": {"method": "r²SCAN", "program": "dft", "energy_above_hull_meV_per_atom": 20}, "notes_on_the_results": {"notes": ["By their coarse meshes of k-points, the list's energies can be several meV off.", "The magnetic order is undecided, since the lowest states are too close to rank with confidence. The values are for one of them.", "This is the lowest state found from seven collinear starts. The list's distances and energies, per Mn, are from rougher runs with fewer k-points, on the structure relaxed from parallel spins. The list leaves out further states, from +21 up."]}}